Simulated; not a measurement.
{"formula": "C13H22O4", "space_group": "P-1", "property": "Bader charges", "method": {"name": "r²SCAN+rVV10, with Bader's analysis of the density", "program": "our DFT code", "known_error": "In our tests on over 100 crystals, our DFT code's and VASP's mean charges of an element differed by 0.01 e in the median, and by about 0.3 e at most, in perchlorates, where our DFT code's match a calculation with all the electrons."}, "notes": ["Sites are numbered by element in the order of the structure's list, and are given only where an element's atoms differ by 0.05 e or more.", "A Bader charge is not an oxidation state: in a salt it's usually smaller, and in an alloy it also counts how the atoms share the space.", "Our own script averages the atoms' charges, and gives any maximum of the density on a bond between two like atoms of a non-metal or metalloid to those atoms.", "The remaining notes are on the crystal's structure and ground state.", "In a crystal of molecules, the gap in r²SCAN+rVV10 was typically 35 to 45% narrower than by G₀W₀ in our tests."], "structure": {"cell": {"a": 5.324, "b": 9.75, "c": 12.297, "alpha": 92.03, "beta": 94.9, "gamma": 103.15}, "sites": [["C", "2i", 0.0553, 0.1304, 0.2651], ["C", "2i", 0.0604, 0.9795, 0.2928], ["C", "2i", 0.1034, 0.7414, 0.2145], ["C", "2i", 0.103, 0.8942, 0.1919], ["C", "2i", 0.1222, 0.6499, 0.1122], ["C", "2i", 0.1374, 0.3442, 0.7364], ["C", "2i", 0.2053, 0.4865, 0.8017], ["C", "2i", 0.2184, 0.66, 0.3863], ["C", "2i", 0.2796, 0.5152, 0.3839], ["C", "2i", 0.3035, 0.2029, 0.2175], ["C", "2i", 0.3362, 0.7454, 0.4909], ["C", "2i", 0.354, 0.1179, 0.1188], ["C", "2i", 0.3549, 0.9667, 0.1458], ["H", "2i", 0.0159, 0.3762, 0.0393], ["H", "2i", 0.0272, 0.1905, 0.3382], ["H", "2i", 0.059, 0.1094, 0.8705], ["H", "2i", 0.1103, 0.8711, 0.7949], ["H", "2i", 0.1191, 0.0714, 0.6733], ["H", "2i", 0.2197, 0.9823, 0.3561], ["H", "2i", 0.198, 0.4566, 0.4516], ["H", "2i", 0.2019, 0.4567, 0.3069], ["H", "2i", 0.2032, 0.1174, 0.0522], ["H", "2i", 0.2393, 0.5758, 0.7498], ["H", "2i", 0.2668, 0.6871, 0.5607], ["H", "2i", 0.3007, 0.2941, 0.74], ["H", "2i", 0.2825, 0.8468, 0.4934], ["H", "2i", 0.293, 0.3089, 0.1947], ["H", "2i", 0.3224, 0.6535, 0.0952], ["H", "2i", 0.3754, 0.4945, 0.8604], ["H", "2i", 0.3835, 0.9071, 0.0727], ["H", "2i", 0.4667, 0.2148, 0.2807], ["H", "2i", 0.4891, 0.5268, 0.3935], ["H", "2i", 0.4532, 0.2379, 0.5038], ["H", "2i", 0.5167, 0.9658, 0.207], ["H", "2i", 0.4613, 0.8307, 0.911], ["O", "2i", 0.0173, 0.5084, 0.1407], ["O", "2i", 0.0255, 0.3139, 0.9761], ["O", "2i", 0.0544, 0.3504, 0.6241], ["O", "2i", 0.3118, 0.7358, 0.2944]], "relaxed_in": "r²SCAN+rVV10", "starting_structure": "a measured one from the Crystallography Open Database"}, "values": {"mean_charges_e": {"C": 0.27, "H": 0.05, "O": -1.13}, "charges_of_unlike_sites_e": {"C1": 0.02, "C2": 0.02, "C3": 0.5, "C4": 0.05, "C5": 1.03, "C6": 0.49, "C7": 0.44, "C8": 0.98, "C9": -0.04, "C10": 0.03, "C11": -0.01, "C12": 0.02, "C13": 0.01, "H1": 0.62, "H2": -0.01, "H3": 0.02, "H4": -0.01, "H5": 0.0, "H6": 0.0, "H7": 0.04, "H8": 0.04, "H9": 0.01, "H10": 0.06, "H11": 0.02, "H12": 0.1, "H13": 0.03, "H14": -0.01, "H15": 0.05, "H16": 0.03, "H17": 0.0, "H18": -0.02, "H19": 0.03, "H20": 0.04, "H21": 0.0, "H22": -0.02, "O1": -1.11, "O2": -1.2, "O3": -1.11, "O4": -1.11}, "mean_basin_volumes_Å3": {"C": 7.5, "H": 6.6, "O": 14.0}}, "ground_state": {"method": "r²SCAN+rVV10", "program": "our DFT code", "energy_above_hull_meV_per_atom": 135, "magnetic_order": "none"}, "notes_on_the_results": {"notes": ["The basins leave out 4% of the cell, where the density is under 0.001 electrons per bohr³."]}, "run_times": {"this_property": ["Our DFT code, r²SCAN+rVV10 single point with Bader charges (78 atoms, 72 k-points): 38 s on 16 vCPUs (AMD EPYC)."]}}